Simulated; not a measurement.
{"formula": "Sn3S2Cl2", "space_group": "C2/m", "property": "band gap", "method": {"name": "HSE06, without phonons or spin–orbit coupling, but for the values that name the coupling", "program": "dft", "known_error": "In our tests on 150 semiconductors to which it gave 1 to 4 eV, HSE06 missed the measured gap by 0.3 eV on average, and was up to about 1 eV too narrow in ionic ones."}, "notes": ["HSE06's band edges were sought on its k-mesh, at points where the ground state's bands lie at or near their edges, and where its own levels pointed to a narrower gap. So a place that symmetry doesn't fix is usually taken from those bands, and is only rough.", "The change that spin–orbit coupling makes to the gap is from HSE06 made self-consistent with it.", "Coordinates of k are in the reciprocal axes of the conventional cell."], "structure": {"cell": {"a": 15.612, "b": 4.011, "c": 6.166, "beta": 103.43}, "sites": [["Sn", "2a", 0, 0, 0], ["Sn", "4i", 0.2459, 0, 0.7684], ["S", "4i", 0.1607, 0, 0.3441], ["Cl", "4i", 0.4216, 0, 0.2132]], "relaxed_in": "r²SCAN+rVV10", "starting_structure": "a calculated one from the Alexandria database"}, "values": {"band_gap_eV": 1.34, "gap_type": "indirect", "valence_top_at": "zone-boundary point k = (1, 0, 0)", "conduction_bottom_at": "zone-boundary point k = (1, 0, −0.5)", "least_direct_gap_eV": 1.8, "least_direct_gap_at": "near k = (0.58, 0, 0.13)", "band_gap_with_spin_orbit_eV": 1.31, "least_direct_gap_with_spin_orbit_eV": 1.74}, "ground_state": {"method": "r²SCAN+rVV10", "program": "dft", "energy_above_hull_meV_per_atom": 55, "band_gap_eV": 1.03, "band_gap_with_spin_orbit_eV": 0.99, "magnetic_order": "none"}, "run_times": {"this_property": ["HSE06 single point with band energies, 2 runs (7 atoms): 9 s (30 k-points, bands at 2 k-points) and 21 s (100 k-points, bands at 4 k-points) on 16 vCPUs (Intel Xeon).", "HSE06+SOC single point with band energies (7 atoms, 30 k-points, bands at 2 k-points): 41 s on 16 vCPUs (AMD EPYC).", "Together these used 19 vCPU-minutes."]}}